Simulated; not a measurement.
{"formula": "Zr6Mn7", "space_group": "C2/m", "property": "plasma frequency and Fermi velocity", "method": {"name": "r²SCAN", "program": "The DFT code and BoltzTraP2 26.3.1", "known_error": "In our tests on 28 metals, its plasma frequencies missed the measured ones by 13% in the median and were mostly too high, most of all in the magnets Fe and FeSn, at 1.7 and 2.6 times the measured."}, "notes": ["BoltzTraP2 interpolated the bands from 1225 irreducible k-points. The sums over the Fermi surface are at 300 K, without spin–orbit coupling. The plasma frequency is Drude's, unscreened. All electrons are taken to have one mean free path λ, which isn't calculated. Correlations that make electrons heavier are left out.", "These are the figures of the magnetic order that is given, and can change much with that order.", "The remaining notes are on the crystal's structure and ground state.", "A non-collinear magnetic order, of which none was calculated, may be lower.", "r²SCAN can give a metal moments that are too large, or that the real one lacks, and can choose the wrong order.", "r²SCAN's large moments on Mn made several metals' volumes over 5% too large in our tests."], "caution": "The crystal's structure or ground state is in some doubt; see the notes after the results.", "values": {"plasma_frequency_eV": 2.02, "rms_fermi_velocity_1e5_m_per_s": 1.72, "resistivity_times_mean_free_path_1e-16_ohm_m2": 22.4, "lowest_plasma_frequency_eV": 1.79, "highest_plasma_frequency_eV": 2.16, "resistivity_times_mean_free_path_along_best_axis_1e-16_ohm_m2": 19.8, "resistivity_times_mean_free_path_along_worst_axis_1e-16_ohm_m2": 27.1, "spin_polarisation_of_current_percent": 3}, "structure": {"cell": {"a": 8.92, "b": 5.335, "c": 10.195, "beta": 105.7}, "sites": [["Zr", "4i", 0.1666, 0, 0.5022], ["Zr", "4i", 0.3495, 0, 0.0486], ["Zr", "4i", 0.4545, 0, 0.3558], ["Mn", "2a", 0, 0, 0], ["Mn", "4i", 0.0855, 0, 0.777], ["Mn", "8j", 0.1638, 0.2521, 0.2206]], "relaxed_in": "r²SCAN", "starting_structure": "a calculated one from the Alexandria database"}, "ground_state": {"method": "r²SCAN", "program": "dft", "energy_above_hull_meV_per_atom": 36, "magnetic_order": "ferrimagnetic", "kind_of_order_is_decided_in_this_method": false}, "notes_on_the_results": {"notes": ["The plasma frequency is 2.16 eV at 5° from a, 2.09 along b and 1.79 at 5° from the normal to the ab plane, with a root mean square of 2.02.", "The resistivity times λ is 19.8 × 10⁻¹⁶ Ω m² at 4° from a, 21.6 along b and 27.1 at 4° from the normal to the ab plane, with a harmonic mean of 22.4.", "The mean plasma frequency is 1.45 eV for the majority spin and 1.41 eV for the minority spin, which add in squares. In these sums the two spins have 0.43 and 0.52 states per eV and atom, with root-mean-square velocities of 1.83 and 1.62 × 10⁵ m/s. With one relaxation time, the current's spin polarisation is 3%, in favour of the majority spin.", "The remaining notes are on the crystal's structure and ground state.", "The magnetic order is undecided, since the lowest states are too close to rank with confidence.", "Against the structure on which the magnetic orders were first compared, the lowest one's relaxation strains the crystal by up to 4.0% and shifts atoms by up to 0.09 Å.", "The starting and relaxed structures are both distorted forms of one more symmetric crystal, but about different axes of it. The given structure, and any values by direction, are those of one domain of that distortion. A mixture of domains, or warmth, could average the distortion out."]}, "run_times": {"this_property": ["r²SCAN single point with band energies, 7 runs (13 atoms, 360 k-points, spin-polarised): from 75 s (bands at 409 k-points) to 99 s (bands at 470 k-points) on 16 vCPUs (AMD EPYC), summing to 9.8 min.", "BoltzTraP2, band interpolation and Boltzmann transport, 3 runs (13 atoms, 20 bands): from 5 s (181 irreducible k-points) to 9 s (1,225 irreducible k-points) on 4 vCPUs (AMD EPYC), summing to 20 s.", "Together these used 2.6 vCPU-hours."]}}